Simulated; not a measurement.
{"formula": "Ba4PbZr3O12", "space_group": "Im-3m", "property": "spin–orbit splittings at the band edges", "method": {"name": "r²SCAN with spin–orbit coupling", "program": "dft", "known_error": "In our tests on 11 semiconductors with no atom heavier than tellurium, r²SCAN's split-off energies were typically 5% under the measured ones (in Carrier and Wei, arXiv:cond-mat/0403409), while its gaps are usually too narrow, and its spin splittings have had only one test against measurement (Sakano et al., arXiv:1205.3005)."}, "notes": ["The bands, and so the gap, were made self-consistent with spin–orbit coupling, with no atom moved.", "The crystal has an inversion, which with time reversal keeps every level twofold, so no band's spins are split.", "The remaining notes are on the crystal's structure and ground state.", "The gap in r²SCAN is typically 20 to 30% too narrow, by our tests."], "structure": {"cell": {"a": 8.445}, "sites": [["Ba", "8c", 0.25, 0.25, 0.25], ["Pb", "2a", 0, 0, 0], ["Zr", "6b", 0, 0.5, 0.5], ["O", "12d", 0.25, 0, 0.5], ["O", "12e", 0.2546, 0, 0]], "relaxed_in": "r²SCAN", "starting_structure": "a calculated one from the Alexandria database"}, "values": {"r²SCAN_gap_without_the_coupling_eV": 2.81, "r²SCAN_gap_with_the_coupling_eV": 2.84, "valence_top_at": "H", "conduction_bottom_at": "Γ", "valence_spin_splitting_meV": 0, "valence_spin_splitting_coefficient_α_eV_Å": 0, "conduction_spin_splitting_meV": 0, "conduction_spin_splitting_coefficient_α_eV_Å": 0}, "ground_state": {"method": "r²SCAN", "program": "dft", "energy_above_hull_meV_per_atom": 1, "magnetic_order": "none"}, "notes_on_the_results": {"notes": ["Without the coupling, the valence edge at H is a threefold level. With it, the second pair of levels there lies under 1 meV lower than the first, and the third 18 meV lower. The closest fit to one threefold level has a split-off energy of 18 meV. That doesn't count as a value, since without the coupling another level lies 386 meV lower, and the coupling here may be strong enough to mingle the two.", "Without the coupling, the conduction edge isn't a threefold level that lies clear of the other bands, so it gets no split-off energy."]}, "run_times": {"this_property": ["r²SCAN+SOC single point with band energies (20 atoms, 32 k-points, with a search for the band edges over many further k-points): 20 s on 16 vCPUs (Intel Xeon)."]}}